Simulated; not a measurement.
{"formula": "Ba3BiRh2O9", "space_group": "P-3m1", "property": "magnetic ordering temperature, exchange couplings and magnons", "method": {"name": "r²SCAN linear response, with a classical Monte Carlo", "program": "The DFT code and UppASD 6.0.2"}, "notes": ["These values belong to the calculated collinear order, which may well not be the real one, and another order would have others.", "The spins are turned slightly, with all the electrons free to relax, and the energy is mapped on E = −Σ J e·e over pairs of unit vectors, so a positive J favours parallel spins.", "The Curie–Weiss temperature is much rougher than an ordering temperature, and can have the wrong sign where couplings compete.", "A coupling's neighbours are the number of such pairs that an atom of its first site has, on average.", "An element's sites are numbered as they come in the structure.", "The values leave out spin–orbit coupling.", "The remaining notes are on the crystal's structure and ground state.", "Without a U, r²SCAN can turn an insulating oxide or halide with moments into a metal.", "The magnetic orders were compared without spin–orbit coupling, which is strong on Rh, and can change which is lowest.", "r²SCAN can give a metal moments that are too large, or that the real one lacks, and can choose the wrong order."], "caution": "Some of these results are doubtful; see the notes after them.", "structure": {"cell": {"a": 5.854, "c": 7.206}, "sites": [["Ba", "1a", 0, 0, 0], ["Ba", "2d", "1/3", "2/3", 0.3252], ["Bi", "1b", 0, 0, 0.5], ["Rh", "2d", "1/3", "2/3", 0.8467], ["O", "3e", 0.5, 0, 0], ["O", "6i", 0.1779, 0.8221, 0.6835]], "relaxed_in": "r²SCAN", "starting_structure": "a calculated one from the Alexandria database"}, "values": {"curie_temperature_K": 268, "mean_field_temperature_K": 610, "curie_weiss_temperature_K": 610, "model_keeps_the_order": true, "magnon_bandwidth_meV": 510, "spin_wave_stiffness_meV_Å2": 307, "exchange_stiffness_pJ_per_m": 1.7, "mean_spins_with_what_they_induce_μB": {"Rh": 1.5}, "chief_couplings": [{"pair": "Rh–Rh", "distance_Å": 4.04, "neighbours": 3, "J_meV": 60.4}, {"pair": "Rh–Rh", "distance_Å": 5.85, "neighbours": 6, "J_meV": -5.4}, {"pair": "Rh–Rh", "distance_Å": 6.03, "neighbours": 3, "J_meV": 1.2}]}, "ground_state": {"method": "r²SCAN", "program": "dft", "energy_above_hull_meV_per_atom": 48, "magnetic_order": "ferromagnetic"}, "notes_on_the_results": {"notes": ["An oxide or a halide without a gap is often a false metal, whose couplings can be far from the real crystal's.", "In this calculation it is a metal. The moment on O1 (0.25 μB) counts as induced, and not as a spin. Induced moments are by Hirshfeld's partitioning.", "All of one atom's couplings add up to: Rh +158 meV. The model fades them out between 12 and 24 Å, and each sum is of the faded ones, though the chief couplings are given whole.", "In the model this order is stable against every small turn, so no spiral, canting or other order lies lower.", "The magnons are from linear spin-wave theory without anisotropy. Their stiffness is the geometric mean of three principal values that run from 140 to 460 meV Å². The higher magnons would be broadened by the electrons' spin flips.", "The response is on a k-mesh of 525 points, with a smearing of 0.1 eV.", "A metal's distant couplings converge slowly. In our test on 142 metals of up to 16 atoms, by the force theorem, a k-mesh 1.5 times as fine, with the couplings faded out by 36 Å, changed the mean-field temperature by a median 1%. It changed those stiffnesses and magnon speeds that we would give as values by a median 3%, and one in ten by over 14%, and it reversed the order's stability against small turns in 9 of the metals.", "The remaining notes are on the crystal's structure and ground state.", "The Rh ions lie on a symmetry axis and, by a rough count from the net moment, may have their d level partly filled, and no run started from a Jahn–Teller distortion that alternates from ion to ion. So r²SCAN could have missed a gap that needs such a distortion, or an order of the orbitals or charges."]}, "run_times": {"this_property": ["r²SCAN single point (15 atoms, 100 k-points, spin-polarised, light settings): 16 s on 4 vCPUs (Intel Xeon).", "r²SCAN single point with exchange couplings (15 atoms, 525 k-points, spin-polarised): 9.3 min on 8 vCPUs (Intel Xeon).", "UppASD, classical Heisenberg Monte Carlo temperature scan with the model's ground state and spin waves (2 spins and 534 couplings per cell, supercells of some thousands of spins): 4.1 min on 2 vCPUs (AMD EPYC).", "Together these used 84 vCPU-minutes."]}}